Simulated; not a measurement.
{"formula": "KAgS2", "space_group": "C2/c", "property": "relaxed structure and formation energy", "method": {"name": "r²SCAN+rVV10", "program": "dft"}, "notes": ["The hull is built from a list of measured and predicted phases of these elements, in the same method. Most of those were relaxed by a learned potential and then loosely by DFT, which in a few left the potential's cell as it was.", "In our tests the cohesive energies of 22 transition metals missed by 0.4 eV per atom on average, and a compound carries its elements' errors in proportion.", "The formation energy is relative to bcc K, fcc Ag and orthorhombic S₈.", "Our list of phases has no other structure of this formula, so none was compared.", "r²SCAN+rVV10 puts Cu's and Ag's filled d levels too high, so such a compound's gap is typically 0.6 to 1.1 eV too narrow, and can close."], "structure": {"cell": {"a": 6.951, "b": 5.938, "c": 10.259, "beta": 101.94}, "sites": [["K", "4e", 0, 0.1488, 0.25], ["Ag", "4c", 0.25, 0.25, 0], ["S", "8f", 0.038, 0.355, 0.6546]], "relaxed_in": "r²SCAN+rVV10", "before_relaxation": {"source": "a calculated one from the Alexandria database", "space_group": "C2/c", "cell": {"a": 7.273, "b": 6.109, "c": 10.819, "beta": 106.59}, "sites": [["K", "4e", 0, 0.1514, 0.25], ["Ag", "4c", 0.25, 0.25, 0], ["S", "8f", 0.0345, 0.3547, 0.6606]]}}, "values": {"formation_energy_eV_per_atom": -0.562, "energy_above_hull_meV_per_atom": 101, "cohesive_energy_eV_per_atom": 3.12, "band_gap_eV": 1.49, "gap_is_direct": false, "least_direct_gap_eV": 1.66, "density_g_per_cm3": 3.38, "volume_Å3_per_atom": 25.89, "magnetic_order": "none", "dimensions_of_bonding": 3, "is_polar": false, "nearest_neighbours_Å": {"S–S": 2.13, "Ag–S": 2.37, "K–S": 3.13}, "neighbours": {"K": "6 S (2 at 3.13, 2 at 3.16 and 2 at 3.18 Å)", "Ag": "4 S (2 at 2.37 and 2 at 3.34 Å, the nearest two 180° apart) [AgS₄, flat, with angles of 75, 105 and 180°; 2 more S at 3.60 Å]", "S": "1 S at 2.13 Å, 2 Ag at 2.37 and 3.34 Å and 3 K (1 at 3.13, 1 at 3.16 and 1 at 3.18 Å)"}, "shortest_distances_of_other_pairs_Å": {"K–Ag": 3.44}, "lowest_mixture_of_other_formulas": [{"formula": "KAg5S3", "space_group": "P-62c", "share_of_atoms": 0.45, "formation_energy_eV_per_atom": -0.383, "structure_is_from": "the Materials Project"}, {"formula": "K2S3", "space_group": "Cmc2_1", "share_of_atoms": 0.375, "formation_energy_eV_per_atom": -0.972, "structure_is_from": "the Materials Project"}, {"formula": "K2S5", "space_group": "P2_12_12_1", "share_of_atoms": 0.175, "formation_energy_eV_per_atom": -0.723, "structure_is_from": "the Materials Project"}], "energy_above_that_mixture_meV_per_atom": 101}, "notes_on_the_results": {"notes": ["DFT reaches this structure both by itself and after a learned potential has taken the relaxation's first steps. No distortion of lower symmetry was looked for, except any that an order of spins or orbitals brings, so the crystal may be unstable against one.", "Through its 4 S, Ag shares edges with 2 Ag. That count leaves out K.", "No moments survive from a start with parallel spins.", "The band gap is indirect, from the zone-boundary point k = (0.5, 0.5, −0.5) to a point near k = (0.26, 0, 0.18). The least direct gap lies at the zone-boundary point k = (0.5, 0.5, −0.5). Here k is in the reciprocal axes of the conventional cell."], "on_the_method": {"known_error": "On compounds with a large volume per atom in our tests, it missed measured formation enthalpies by 0.06 eV per atom and volumes by 1.7% on average. Its competing phases and elements may have used any of our builds. Put on one zero, their energies agreed within 0.13 meV per atom in nine of ten, but about one magnetic run in fifty ended in another state."}}, "run_times": {"relaxation_and_ground_state": ["The learned potential PET-MAD, first guess at the structure, which DFT may not use (8 atoms): 36 s on 4 vCPUs (AMD EPYC).", "r²SCAN+rVV10 single point, 3 runs (8 atoms): from 9 s (48 k-points, spin-polarised) to 14 s (192 k-points) on 4 vCPUs (Intel Xeon), summing to 33 s.", "r²SCAN+rVV10 relaxation, 3 runs (8 atoms): from 8 s (24 k-points, 6 steps) to 11 s (48 k-points, 6 steps) on 4 vCPUs (Intel Xeon), summing to 27 s.", "r²SCAN+rVV10 single point with band energies (8 atoms, 48 k-points, bands at 105 k-points): 6 s on 16 vCPUs (Intel Xeon).", "r²SCAN+rVV10 single point with band energies, 2 runs (8 atoms, 48 k-points): 7 s (bands at 15 k-points) and 9 s (bands at 33 k-points) on 4 vCPUs (Intel Xeon).", "Together these used 9.1 vCPU-minutes."]}}